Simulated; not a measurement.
{"formula": "Mg2NiAu4", "space_group": "I4/mmm", "property": "orbital make-up of the electronic states", "method": {"name": "r²SCAN, with Löwdin's projections of the states", "program": "our DFT code", "known_error": "In our tests on 61 crystals, our DFT code and VASP agreed within 0.05 eV on a centre and 1 point on a share nine times in ten, but another choice of orbitals often changes a share by 10 to 60% of itself, and typically moves a centre by 0.1 eV, or by 0.3 for an early metal's d and 0.7 for a metal's p."}, "notes": ["Our DFT code projects the states on free atoms' orbitals, made orthogonal by Löwdin's method, and our own script averages over energy, so counts and shares are approximate.", "A shell's centre is the mean energy of the middle 80% of its filled states, over all its element's atoms, and its marks are the means around their 10% and 90% points. Its count includes its share of the bonds, so a formally empty shell has one too.", "Energies are from the Fermi level, and states are counted down to −12 eV. A shell may have gaps between its marks, so its centre is a mean and needn't be a level. Weight in a distant band can pull a mark far out, and the centre too.", "Densities of states are of both spins, and are converged to about 5%, except beside narrow peaks and in dips. Those at the Fermi level are averaged over about 0.1 eV, so beside a steep edge they take in its tail.", "These states are calculated without spin–orbit coupling, which would split Au 5d."], "caution": "Some of these results are doubtful; see the notes after them.", "structure": {"cell": {"a": 5.576, "c": 7.798}, "sites": [["Mg", "4c", 0, 0.5, 0], ["Ni", "2a", 0, 0, 0], ["Au", "8f", 0.25, 0.25, 0.25]], "relaxed_in": "r²SCAN", "starting_structure": "a calculated one from the Alexandria database"}, "values": {"filled_shells": {"Ni 3d": {"electrons_per_atom": 9.0, "centre_eV": -1.33, "lower_mark_eV": -2.9, "upper_mark_eV": -0.8}, "Au 5d": {"electrons_per_atom": 9.8, "centre_eV": -4.96, "lower_mark_eV": -6.5, "upper_mark_eV": -3.3}}, "states_at_the_fermi_level_per_eV_per_atom": 0.32, "mean_states_per_eV_per_atom_in_ranges_from_the_fermi_level": {"−1.5 to 0 eV": 0.94, "−0.3 to 0 eV": 0.23, "0 to 0.3 eV": 0.35, "0 to 1.5 eV": 0.3}, "shares_at_the_fermi_level_percent": {"Ni 3d": 29, "Au 5d": 15, "the rest": 56}, "states_at_the_fermi_level_per_eV_per_atom_of_its_element": {"Ni 3d": 0.66, "Au 5d": 0.084}}, "ground_state": {"method": "r²SCAN", "program": "our DFT code", "energy_above_hull_meV_per_atom": 72, "magnetic_order": "none"}, "notes_on_the_results": {"notes": ["Within 1.5 eV of the Fermi level the density of states, per eV and atom and averaged over about 0.1 eV, is highest (2.52) at −1.30 eV. It stays above half of that from −1.48 to −1.07 eV. Within 1.5 eV of the Fermi level it is lowest (0.22) at −0.20 eV.", "The rest of the states lies in shells that aren't named, such as most elements' outer s, or in no orbital, as between the atoms. At the Fermi level it is so large that the named shells are a poor description. Most metals' empty p shells aren't projected on, so their neighbours' counts and shares take in part of that weight."]}, "run_times": {"this_property": ["Our DFT code, r²SCAN single point with density of states (7 atoms, 9×9×9 k-mesh, 17×17×17 k-mesh for the density of states): 16 s on 16 vCPUs (AMD EPYC)."]}}